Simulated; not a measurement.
{"formula": "Mg3Ag2Au", "space_group": "P-3m1", "property": "Bader charges", "method": {"name": "r²SCAN, with Bader's analysis of the density", "program": "our DFT code", "known_error": "In our tests on over 100 crystals, our DFT code's and VASP's mean charges of an element differed by 0.01 e in the median, and by about 0.3 e at most, in perchlorates, where our DFT code's match a calculation with all the electrons."}, "notes": ["Sites are numbered by element in the order of the structure's list, and are given only where an element's atoms differ by 0.05 e or more.", "A Bader charge is not an oxidation state: in a salt it's usually smaller, and in an alloy it also counts how the atoms share the space.", "Our own script averages the atoms' charges, and gives any maximum of the density on a bond between two like atoms of a non-metal or metalloid to those atoms.", "Electrons between the atoms, as in an electride, count as an atom's unless the density has a maximum there.", "The values leave out spin–orbit coupling."], "structure": {"cell": {"a": 4.652, "c": 11.381}, "sites": [["Mg", "2c", 0, 0, 0.2472], ["Mg", "2d", "1/3", "2/3", 0.0847], ["Mg", "2d", "1/3", "2/3", 0.5877], ["Ag", "1a", 0, 0, 0], ["Ag", "1b", 0, 0, 0.5], ["Ag", "2d", "1/3", "2/3", 0.3382], ["Au", "2d", "1/3", "2/3", 0.8362]], "relaxed_in": "r²SCAN", "starting_structure": "a calculated one from the Alexandria database"}, "values": {"mean_charges_e": {"Mg": 1.58, "Ag": -1.31, "Au": -2.12}, "charges_of_unlike_sites_e": {"Ag1": -1.07, "Ag2": -1.49, "Ag3": -1.33}, "mean_basin_volumes_Å3": {"Mg": 6.0, "Ag": 27.6, "Au": 33.3}}, "ground_state": {"method": "r²SCAN", "program": "our DFT code", "energy_above_hull_meV_per_atom": 0, "magnetic_order": "none"}, "run_times": {"this_property": ["Our DFT code, r²SCAN single point with Bader charges (12 atoms, 540 k-points): 38 s on 4 vCPUs (AMD EPYC)."]}}